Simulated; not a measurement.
{"formula": "MgMo2O4", "space_group": "Fd-3m", "property": "quasiparticle band gap", "method": {"name": "G₀W₀ from r²SCAN, without phonons or spin–orbit coupling, but for the values that name the coupling", "program": "VASP 6.6.1", "known_error": "We have no test on such magnets, and in our tests on 16 magnetic insulators of 3d metals, G₀W₀ from r²SCAN missed the measured gap, mostly an optical one, by 0.35 eV on average and by 1.1 at worst, and was usually too narrow."}, "notes": ["The d orbitals of Mo are filled as in the ground state, but neither r²SCAN nor G₀W₀ has a U.", "Whether the gap is direct is judged in the zone of the magnetic cell, which is twice as large as the crystal's primitive cell and folds its bands.", "VASP gives the quasiparticle levels, in the ground state's magnetic order, and our own scripts extrapolate them in k-points and basis and interpolate them between k-points.", "The remaining notes are on the crystal's structure and ground state.", "The gap in r²SCAN+U may be too narrow, but a U on Mo or W can also open a gap in a crystal that is really a metal.", "r²SCAN+U can choose the wrong magnetic order, or give one to a crystal that really has none."], "caution": "Some of these results are doubtful; see the notes after them.", "values": {"band_gap_eV": 2.29, "gap_type": "direct, or nearly so", "least_direct_gap_eV": 2.29, "numerical_error_eV": 0.16, "band_gap_with_spin_orbit_eV": 2.29, "band_gap_in_r²SCAN_eV": 1.52, "quasiparticle_weight_at_valence_top": 0.72, "quasiparticle_weight_at_conduction_bottom": 0.72}, "structure": {"origin_choice": 2, "cell": {"a": 8.783}, "sites": [["Mg", "8a", 0.125, 0.125, 0.125], ["Mo", "16d", 0.5, 0.5, 0.5], ["O", "32e", 0.2558, 0.2558, 0.2558]], "relaxed_in": "r²SCAN+U (U = 2.7 eV on Mo)", "starting_structure": "a calculated one from the Materials Project"}, "ground_state": {"method": "r²SCAN+U", "program": "our DFT code", "energy_above_hull_meV_per_atom": 0, "band_gap_eV": 3.2, "magnetic_order": "antiferromagnetic"}, "notes_on_the_results": {"notes": ["Other k-points, in another valley or along a flat band, lie so near an edge in energy that whether the gap is direct is too close to tell.", "In r²SCAN+U the conduction-band bottom lies elsewhere.", "By their charge within the atoms' spheres, the states at the top are 62% Mo d and 22% O p, and those at the bottom 58% Mo d and 14% O p. In these runs r²SCAN's own gap is 1.52 eV. The electrons' permittivity ε∞, in the RPA on r²SCAN's orbitals, is 6.1 on the finest mesh, and 6.8 on the one before. The quasiparticles' weights Z are 0.72 at the top and 0.72 at the bottom.", "Convergence: meshes of 2 and 8 k-points, with the screening and the empty bands cut off at 100 eV, put the two edge states 2.18 eV apart. Extrapolating the mesh changes that by 0.00 eV, and extrapolating the basis by +0.11 eV. These steps are numerical, and only their sum is G₀W₀'s gap. The basis's effect was found by G₀W₀ from r²SCAN+U on a coarse mesh, in the chemical cell with parallel spins, with cutoffs of up to 340 eV, and carried to these states by a fit on their orbitals. The gap's numerical error is about ±0.16 eV, mostly from the basis.", "With spin–orbit coupling and the spins along c, the gap is 2.29 eV. The shifts are those of like states in PBEsol+U, at the edges' k-points and others near them in energy. They are found in a fixed potential, so any reordering of the d orbitals is left out. Self-consistent r²SCAN+U was tried first, but didn't finish, or didn't reach this state or find its like levels.", "The remaining notes are on the crystal's structure and ground state.", "In its magnetic order, a distortion strains the crystal by up to 1.0% and shifts atoms by up to 0.04 Å, which is averaged out in the structure that is given.", "A U works against bonds between atoms of Mo or W, and favours moments in their place: in our tests with r²SCAN, it removed the pairs of MoO₂'s measured structure, and took the real La₂Mo₂O₇ from 9 to 67 meV per atom above the hull. Here such atoms have moments and lie near enough to bond, so those moments, the structure and any gap may be false, and the crystal may seem more stable than it is."]}, "run_times": {"this_property": ["VASP, G₀W₀@r²SCAN quasiparticle energies with ground states in r²SCAN+U and r²SCAN, 2 runs (100 eV screening cutoff, spin-polarised): 2.5 min (14 atoms, 1 k-point, 448 bands) and 13 min (28 atoms, 2 k-points, 896 bands) on 16 vCPUs.", "VASP, G₀W₀@r²SCAN quasiparticle energies with ground states in r²SCAN+U and r²SCAN (28 atoms, 2×2×2 k-mesh, 896 bands, 100 eV screening cutoff, spin-polarised): 26 min on 32 vCPUs (AMD EPYC).", "VASP, G₀W₀@r²SCAN+U quasiparticle energies with their ground state (14 atoms, 1 k-point, 448 bands, 100 eV screening cutoff, spin-polarised): 2.0 min on 16 vCPUs (Intel Xeon).", "VASP, G₀W₀@r²SCAN+U quasiparticle energies with their ground state, 2 runs (14 atoms, 1 k-point, spin-polarised): 8.7 min (1,664 bands, 260 eV screening cutoff) and 13 min (2,464 bands, 340 eV screening cutoff) on 32 vCPUs.", "VASP, r²SCAN+U band energies with and without spin–orbit coupling, including their ground state, with its SCF unconverged (28 atoms, 2 k-points, spin-polarised): 57 min on 16 vCPUs (Intel Xeon).", "VASP, PBEsol+U band energies with and without spin–orbit coupling, including ground states in r²SCAN+U and PBEsol+U (28 atoms, 2 k-points, spin-polarised): 7.5 min on 16 vCPUs (AMD EPYC).", "Together these used 47 vCPU-hours."]}}